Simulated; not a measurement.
{"subject": "Segregation of Ru to the coincidence interface of Cu(111) with W(110)", "series": ["Guests at the coincidence interface of Cu(111) with W(110), in which the guest changes", "Ru at the interfaces of Cu (fcc), in which the other material or the faces that meet changes"], "method": "Plane-wave PAW r²SCAN, at a cutoff of 450 eV, with no spin–orbit coupling, zero-point energy or entropy. The periodic cell has 184 sites and one guest for every 1.11 nm² of the interface, 8.8 Å from its images. Its size is fixed, and its second interface, whose atoms are held, is 12.6 Å away across the Cu. The learned potential PET-MAD proposed forms at the interface from 25 starts. r²SCAN relaxed 7 of those forms, mostly the likeliest to be lowest. The perfect crystal, in a cell of 108 sites, was searched likewise. The starts had the guest both on sites and in holes, and an atom that it replaces goes to the perfect crystal. A guest beside a vacancy wasn't tried, and a large one may lie lower there. Nor was it tried on the sites of the W or inside that, where it may lie lower. Relaxations ran to 0.015 eV/Å, looser than the program's default, on 3 k-points with a Gaussian smearing of 0.25 eV. Each energy is a single point on 24 k-points, at a smearing of 0.15 eV, with a search for lower electronic states, extrapolated to no smearing. In those the program solves a few k-points and interpolates to the rest, which isn't its default, and the search's trials take a coarser mesh. The other cells' meshes are about as dense. The other methods are such single points on r²SCAN's lowest structures, scaled to their own volume of Cu: PBEsol (360 eV, lengths × 0.9964) and RPBE (360 eV, lengths × 1.0269). Neighbours are an element's atoms up to 1.25 times as far as its nearest. A segregation energy is a form's energy less that of the guest's lowest form in the perfect crystal, so a negative one means that the interface binds it. Whether the guest would dissolve or precipitate isn't tested.", "known_errors": "In our tests on 6 cases at interfaces, twice the area moved the lowest segregation energy by 0.04 eV on average (8% of the mean size, and at most 0.11 eV), and the change in the work of separation by 0.07 eV on average (8% of the mean size, and at most 0.18 eV). Harder searches on other potentials found a form over 0.05 eV lower, in the bulk or at the interface, in none of 20 random cases, and on the faces in 4 of 20. None of those tests had a compound wire or SiO2. ", "lab_check": "Too few measurements could be compared to pass or fail our segregation energies at interfaces. Against the only one, a loosely measured enthalpy at Al's interface with Al₂O₃, r²SCAN bound the guest too weakly, by 57% of the measured size.", "clean_interface": {"method": "r²SCAN", "surface_cells_of_wire_and_partner": [10, 8], "angle_between_their_shortest_lattice_vectors_deg": 5.3, "wire_strain_percent": 0, "partner_principal_strains_percent": [-0.3, -2.3], "wire_thickness_A": 12.6, "partner_thickness_A": 9.0, "wire_atoms_in_a_full_layer": 20, "wire_atoms_added_at_the_interface": 0, "wires_outer_layers": [{"atoms": 20, "spacing_from_the_partners_first_layer_A": 2.25}], "pairs_across_the_interface": {"Cu-W": {"shortest_A": 2.62, "within_3.53_A": {"pairs_per_nm2": 57.8, "mean_A": 2.87}}}, "work_of_separation_J_m2": 3.78, "work_of_parting_one_layer_within_the_wire_J_m2": 3.18, "found_by": "learned potentials' searches over translations and the number of the wire's atoms, with the lowest forms relaxed in r²SCAN. The orientation and termination were chosen, and the interface was kept sharp."}, "in_the_perfect_crystal": [{"form": "in place of Cu", "r²SCAN": {"site_without_the_guest": {"neighbours": "12 Cu at a mean 2.53 Å", "Voronoi_volume_A3": 11.4}, "guest_to_neighbours_A": {"Cu": [2.55, 2.55, 2.56, 2.56, 2.56, 2.56, 2.56, 2.56, 2.56, 2.56, 2.56, 2.56]}, "guest_Voronoi_volume_A3": 11.8, "largest_move_of_the_host_A": 0.03, "guest_Bader_charge_e": -0.25}}], "at_the_interface": [{"form": "in place of Cu, 1.1 Å from the plane", "such_places_per_nm2": 3.61, "r²SCAN": {"site_without_the_guest": {"neighbours": "9 Cu at a mean 2.55 Å and 3 W at a mean 2.75 Å", "Voronoi_volume_A3": 12.4}, "guest_to_neighbours_A": {"Cu": [2.5, 2.54, 2.63, 2.64, 2.65, 2.66, 2.68, 2.71, 2.84], "W": [2.56, 2.61, 2.67]}, "guest_Voronoi_volume_A3": 13.0, "largest_move_of_the_host_A": 0.19, "guest_Bader_charge_e": -0.44, "segregation_energy_eV": -1.02}}, {"form": "in place of Cu, 1.1 Å from the plane (the roomiest site)", "such_places_per_nm2": 3.61, "r²SCAN": {"site_without_the_guest": {"neighbours": "9 Cu at a mean 2.55 Å and 3 W at a mean 2.78 Å", "Voronoi_volume_A3": 12.4}, "guest_to_neighbours_A": {"Cu": [2.5, 2.55, 2.62, 2.63, 2.63, 2.65, 2.69, 2.78, 2.78], "W": [2.54, 2.62, 2.73]}, "guest_Voronoi_volume_A3": 13.0, "largest_move_of_the_host_A": 0.17, "guest_Bader_charge_e": -0.45, "segregation_energy_eV": -0.96}}, {"form": "in place of Cu, 1.1 Å from the plane", "such_places_per_nm2": 3.61, "r²SCAN": {"site_without_the_guest": {"neighbours": "9 Cu at a mean 2.54 Å and 3 W at a mean 2.81 Å", "Voronoi_volume_A3": 12.2}, "guest_off_that_site_A": 0.34, "guest_to_neighbours_A": {"Cu": [2.46, 2.59, 2.61, 2.63, 2.65, 2.65, 2.66, 2.72, 2.82], "W": [2.54, 2.56, 2.8]}, "guest_Voronoi_volume_A3": 12.9, "largest_move_of_the_host_A": 0.33, "guest_Bader_charge_e": -0.44, "segregation_energy_eV": -0.9}}, {"form": "in place of Cu, 1.2 Å from the plane", "such_places_per_nm2": 3.61, "r²SCAN": {"site_without_the_guest": {"neighbours": "9 Cu at a mean 2.53 Å and 3 W at a mean 2.85 Å", "Voronoi_volume_A3": 12.2}, "guest_to_neighbours_A": {"Cu": [2.46, 2.59, 2.6, 2.6, 2.62, 2.63, 2.71, 2.74, 2.74], "W": [2.53, 2.56, 2.91]}, "guest_Voronoi_volume_A3": 12.9, "largest_move_of_the_host_A": 0.27, "guest_Bader_charge_e": -0.43, "segregation_energy_eV": -0.87}}, {"form": "in place of Cu, 1.2 Å from the plane", "such_places_per_nm2": 3.61, "r²SCAN": {"site_without_the_guest": {"neighbours": "9 Cu at a mean 2.52 Å and 2 W at a mean 2.65 Å", "Voronoi_volume_A3": 12.1}, "guest_to_neighbours_A": {"Cu": [2.47, 2.48, 2.59, 2.59, 2.66, 2.66, 2.67, 2.68, 2.68], "W": [2.51, 2.52]}, "guest_Voronoi_volume_A3": 12.7, "largest_move_of_the_host_A": 0.13, "guest_Bader_charge_e": -0.41, "segregation_energy_eV": -0.75}}, {"form": "in place of Cu, 3.1 Å from the plane", "such_places_per_nm2": 3.61, "r²SCAN": {"site_without_the_guest": {"neighbours": "12 Cu at a mean 2.54 Å", "Voronoi_volume_A3": 11.6}, "guest_to_neighbours_A": {"Cu": [2.54, 2.54, 2.54, 2.55, 2.55, 2.56, 2.56, 2.57, 2.57, 2.57, 2.58, 2.69]}, "guest_Voronoi_volume_A3": 12.0, "largest_move_of_the_host_A": 0.05, "guest_Bader_charge_e": -0.24, "segregation_energy_eV": 0.01}}, {"form": "in place of Cu, 3.2 Å from the plane (the tightest site)", "such_places_per_nm2": 3.61, "r²SCAN": {"site_without_the_guest": {"neighbours": "12 Cu at a mean 2.53 Å", "Voronoi_volume_A3": 11.4}, "guest_to_neighbours_A": {"Cu": [2.52, 2.52, 2.54, 2.54, 2.54, 2.55, 2.55, 2.57, 2.57, 2.58, 2.59, 2.6]}, "guest_Voronoi_volume_A3": 11.8, "largest_move_of_the_host_A": 0.07, "guest_Bader_charge_e": -0.25, "segregation_energy_eV": 0.02}}], "lowest_form": {"segregation_energy_eV": {"r²SCAN": -1.02, "PBEsol": -0.96, "RPBE": -1.0}, "agreement": "The methods agree on the sign. In r²SCAN, PBEsol and RPBE the interface binds the guest. They span 0.06 eV, or 6% of the largest."}, "cohesion": {"method": "The cell is parted between its two materials by 13 Å of vacuum, with a dipole correction, and relaxed. The change in the work of separation is the guest's energy on the faces less that in its lowest form at the interface (Rice and Wang's measure), so a positive one strengthens it and a negative one embrittles it. This is ideal brittle parting, with no plasticity, and it matters only as far as the guest gathers there. r²SCAN relaxed 4 of the potential's forms on the faces. The two materials stay joined at the cell's second interface.", "lab_check": "This sort missed its lab check, of the sign of a guest's effect on adhesion. With the guest in the lowest form that counted on either face, r²SCAN (in some cases r²SCAN+rVV10) had the right sign in 12 of 13 cases where it lowers a measured adhesion, and in 6 of 11 where it raises one (3 of 11 before we found values on oxides' faces unsound, and stopped counting them). With the guest kept on the wire's face those were 9 of 13 and 9 of 11. Most of the measurements are loose, and a bare face can be far more reactive than a real one.", "doubts": ["Some of these results are doubtful; see the notes after them."], "with_the_guest_on_the_face_of_the_wire": {"form": "in place of Cu, 2.0 Å beneath the outermost plane of the face of Cu", "r²SCAN": {"site_without_the_guest": {"neighbours": "12 Cu at a mean 2.52 Å", "Voronoi_volume_A3": 11.4}, "guest_to_neighbours_A": {"Cu": [2.53, 2.53, 2.53, 2.56, 2.56, 2.56, 2.56, 2.56, 2.56, 2.57, 2.58, 2.58]}, "guest_Voronoi_volume_A3": 11.8, "largest_move_of_the_host_A": 0.06, "guest_Bader_charge_e": -0.22, "change_in_work_function_eV": 0.01, "segregation_energy_eV": 0.13}, "change_in_work_of_separation_eV_per_guest": {"r²SCAN": 1.15, "PBEsol": 1.1, "RPBE": 1.13}, "at_this_coverage": {"r²SCAN": {"J_m2": 0.17, "percent_of_the_clean_work": 4.4}}, "agreement": "The methods agree on the sign. In r²SCAN, PBEsol and RPBE it raises the work of this parting, which isn't the easiest. They span 0.05 eV, or 4% of the largest."}, "with_the_guest_on_the_face_of_the_other_material": {"form": "added, 1.8 Å beyond the outermost plane of the face of W", "r²SCAN": {"guest_to_neighbours_A": {"W": [2.41, 2.41, 2.78, 2.78]}, "largest_move_of_the_host_A": 0.09, "guest_Bader_charge_e": -0.63, "change_in_work_function_eV": -0.39, "segregation_energy_eV": -1.0}, "change_in_work_of_separation_eV_per_guest": {"r²SCAN": 0.02, "PBEsol": 0.17}, "at_this_coverage": {"r²SCAN": {"J_m2": 0.0, "percent_of_the_clean_work": 0.1}}}, "notes_on_the_results": {"doubts": ["The clean Cu parts more easily within itself, so this isn't where the joint would break, and its own atoms may also gain by staying on the other face."]}}, "structure": {"about": "The lowest form at the interface, relaxed in r²SCAN, in Å, from the guest outwards. The interface is normal to z.", "cell": [[0.0, 8.758, 0.0], [-12.641, 0.0, 0.0], [0.0, 0.73, 21.605]], "atoms": "Ru 0.00 0.00 0.00; Cu 1.34 2.10 -0.22; Cu -1.35 2.14 -0.18; W 0.06 -1.57 2.02; W -1.53 0.65 2.01; Cu 2.59 -0.31 -0.31; Cu -2.62 -0.23 -0.27; Cu 1.26 0.41 -2.30; Cu -1.31 0.42 -2.28; W 1.65 0.65 1.99; Cu -1.33 -2.32 -0.19; Cu 1.30 -2.36 -0.23; Cu -0.03 -1.74 -2.25; Cu -0.03 2.60 -2.26; W 0.06 2.81 2.02; Cu 2.52 -1.84 -2.35; Cu -2.58 -1.81 -2.32; W -3.09 -1.53 1.98; W 3.22 -1.51 1.98; Cu 3.81 1.72 -0.33; Cu -3.85 1.80 -0.32; W 0.07 0.65 4.24; Cu 2.53 2.55 -2.36; Cu 0.00 4.30 -0.17; Cu -2.58 2.57 -2.33; Cu -0.04 1.10 -4.34; Cu 3.80 0.30 -2.39; W -1.51 -3.75 2.02; W 1.64 -3.74 2.00; Cu -3.86 0.32 -2.37; Cu -3.85 -2.58 -0.32; Cu 3.81 -2.66 -0.32; Cu 1.22 -1.10 -4.36; W -3.10 2.86 1.99; Cu -1.31 -1.09 -4.35; W 3.23 2.87 1.97; Cu -1.30 -3.96 -2.28; Cu 1.24 -3.98 -2.30; W -1.52 -1.53 4.25; W 1.65 -1.52 4.24; Cu 2.57 4.10 -0.30; Cu -2.60 4.17 -0.25; Cu 5.05 -0.60 -0.27; W -4.66 0.70 1.97; Cu -5.09 -0.55 -0.29; Cu 2.49 1.07 -4.41; Cu -2.58 1.08 -4.38; W 4.80 0.72 1.97; W -3.10 0.67 4.24; W -1.52 2.84 4.25; W 3.23 0.68 4.23; W 1.65 2.85 4.24; Cu -0.05 -3.27 -4.33; Cu 1.22 3.28 -4.36; Cu -1.30 3.29 -4.34; W 0.06 -3.72 4.26; Cu 5.04 -1.93 -2.39; Cu 3.75 -1.15 -4.44; Cu -3.84 -1.13 -4.41; Cu -5.12 -1.92 -2.39; Cu 2.49 -3.31 -4.40; Cu -2.57 -3.30 -4.37; Cu 3.79 -4.08 -2.39; Cu -3.86 -4.05 -2.37; Cu 5.05 2.45 -2.40; Cu -5.12 2.47 -2.39; W -4.67 -3.67 1.97; Cu 5.05 3.78 -0.28; W 4.80 -3.66 1.97; Cu -5.09 3.83 -0.30; Cu -0.07 -0.36 -6.41; W -3.10 -3.71 4.24; W 3.22 -3.70 4.23; W -4.68 -1.50 4.22; Cu 6.31 1.56 -0.26; W 4.81 -1.49 4.22; Cu 3.76 3.23 -4.45; W 0.07 -1.53 6.51; Cu -3.84 3.25 -4.42; W -1.52 0.66 6.51; W -6.25 -1.47 1.98; Cu 6.28 0.25 -2.39; W 1.65 0.67 6.51; Cu 1.19 1.82 -6.43; Cu 5.02 1.03 -4.47; Cu -1.32 1.83 -6.42; Cu -5.11 1.04 -4.45; Cu 6.30 -2.82 -0.26; Cu 2.46 -0.40 -6.46; W -4.68 2.88 4.23; Cu -2.58 -0.37 -6.44; W 4.81 2.89 4.22; Cu 1.19 -2.56 -6.43; Cu -1.32 -2.55 -6.42; W 0.07 2.85 6.51; W -6.26 2.91 1.98; W -3.10 -1.52 6.50; W 3.23 -1.50 6.49; Cu 5.02 -3.35 -4.47; Cu -5.11 -3.34 -4.45; Cu -0.07 4.02 -6.41; W -6.26 0.70 4.22; W -1.52 -3.72 6.51; W 1.65 -3.71 6.50; Cu 3.73 1.77 -6.51; Cu -3.85 1.79 -6.47; W -3.09 2.86 6.50; Cu 6.27 -1.17 -4.47; W 3.23 2.88 6.49; Cu 6.28 -4.13 -2.39; Cu 3.72 -2.61 -6.50; Cu -3.84 -2.59 -6.47; Cu 2.45 3.98 -6.46; Cu -2.58 4.01 -6.43; W -4.67 0.69 6.49; W 4.81 0.70 6.48; Cu 4.99 -0.44 -6.53; Cu -5.11 -0.42 -6.51; Cu 6.28 3.22 -4.47; W -6.25 -3.68 4.22; Cu 1.16 0.38 -8.49; Cu -1.33 0.41 -8.50; Cu -0.09 -1.78 -8.50; W 0.07 0.64 8.75; W -4.67 -3.69 6.49; W 4.81 -3.68 6.48; Cu -0.09 2.60 -8.50; W -1.51 -1.55 8.75; W 1.65 -1.52 8.76; Cu 2.42 -1.87 -8.52; Cu -2.57 -1.81 -8.50; Cu 4.99 3.94 -6.53; W -6.25 -1.49 6.48; Cu -5.11 3.95 -6.51; Cu 2.42 2.51 -8.51; Cu 6.26 1.75 -6.53; Cu -2.57 2.57 -8.50; W -3.10 0.67 8.76; W -1.51 2.83 8.75; Cu 3.70 0.26 -8.56; W 3.23 0.70 8.74; Cu -3.84 0.32 -8.52; W 1.65 2.86 8.76; Cu 6.26 -2.63 -6.53; Cu 1.16 -4.00 -8.49; W -6.25 2.89 6.48; Cu -1.33 -3.97 -8.50; W 0.07 -3.73 8.75; W -3.10 -3.71 8.76; W 3.23 -3.68 8.74; W -4.68 -1.49 8.74; W 4.81 -1.47 8.71; Cu 4.97 -1.96 -8.59; Cu -5.12 -1.93 -8.56; Cu -3.84 -4.05 -8.52; Cu 3.70 -4.12 -8.56; Cu 4.98 2.42 -8.59; Cu -5.12 2.45 -8.56; W -4.68 2.89 8.74; W 4.81 2.91 8.71; Cu 6.25 0.23 -8.59; Cu 1.17 -1.01 -10.58; Cu -0.08 1.29 -10.62; Cu -1.36 -0.90 -10.62; W -6.25 0.72 8.71; Cu 2.43 1.02 -10.57; Cu -2.62 1.18 -10.58; Cu -0.08 -3.09 -10.62; Cu 1.17 3.37 -10.58; Cu -1.36 3.48 -10.62; Cu -3.87 -1.17 -10.57; Cu 3.68 -1.34 -10.63; W -6.25 -3.66 8.71; Cu 2.43 -3.36 -10.57; Cu -2.62 -3.20 -10.58; Cu 6.25 -4.15 -8.59; Cu 3.68 3.04 -10.63; Cu -3.87 3.21 -10.57; Cu 4.95 0.74 -10.69; Cu -5.12 0.85 -10.63; Cu -5.12 -3.53 -10.63; Cu 4.95 -3.64 -10.69; Cu 6.25 -1.45 -10.69; Cu 6.25 2.93 -10.69"}, "run_times": ["relaxations with the learned potential PET-MAD, which propose the guest's sites, 3 runs (108 to 184 atoms): 192 to 363 s each on 16 vCPUs (AMD EPYC).", "r²SCAN relaxation, 4 runs (108 to 109 atoms): 95 to 353 s each on 8 vCPUs (AMD EPYC).", "r²SCAN single point, with a search for lower electronic states, in the DFT code, 2 runs (108 to 184 atoms): 354 to 1,943 s each on 16 vCPUs (AMD EPYC, Intel Xeon).", "r²SCAN single point, with a search for lower electronic states, in the DFT code (108 atoms): 28 s on one H200.", "PBEsol stresses of the perfect crystal, for its lattice, in the DFT code (1 atoms): 4 s on 16 vCPUs (AMD EPYC).", "PBEsol single point, with a search for lower electronic states, in the DFT code, 2 runs (108 atoms): 319 to 565 s each on 8 vCPUs (AMD EPYC).", "RPBE stresses of the perfect crystal, for its lattice, in the DFT code (1 atoms): 5 s on 16 vCPUs (AMD EPYC).", "RPBE single point, with a search for lower electronic states, in the DFT code, 2 runs (108 atoms): 466 to 758 s each on 8 vCPUs (AMD EPYC).", "r²SCAN relaxation, 10 runs (184 atoms): 224 to 790 s each on 16 vCPUs (AMD EPYC, AMD EPYC 9755, Intel Xeon).", "r²SCAN single point, with a search for lower electronic states, in the DFT code, 7 runs (184 atoms): 508 to 1,312 s each on 32 vCPUs (AMD EPYC, Intel Xeon, Intel Xeon 6975P-C).", "r²SCAN single point, with a search for lower electronic states, in the DFT code, 4 runs (184 to 185 atoms): 39 to 110 s each on one H100.", "PBEsol single point, with a search for lower electronic states, in the DFT code, 5 runs (184 to 185 atoms): 27 to 42 s each on one H100.", "PBEsol single point, with a search for lower electronic states, in the DFT code (184 atoms): 606 s on 16 vCPUs (AMD EPYC).", "RPBE single point, with a search for lower electronic states, in the DFT code, 5 runs (184 to 185 atoms): 27 to 40 s each on one H100.", "RPBE single point, with a search for lower electronic states, in the DFT code (184 atoms): 711 s on 16 vCPUs (AMD EPYC).", "r²SCAN relaxation, 5 runs (184 to 185 atoms): 17 to 32 s each on one H100."]}